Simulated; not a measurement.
{"material": "amorphous Si₅₈Ba₂₆Zr₁₆ oxide", "family": "silicate glasses and oxynitrides", "design": {"base": "Si", "second": "Ba", "second_percent": 26, "third": "Zr", "third_percent": 16, "fourth": null, "fourth_percent": 0, "nitrogen": 0}, "nominal_atomic_percent": {"Ba": 9.49, "O": 63.5, "Si": 21.17, "Zr": 5.84}, "method": "One cell of this glass, which learned potentials quenched from the melt and DFT then relaxed. One cell's values scatter about the glass's. Springs kept the hot anions from pairing. So fast a quench leaves more disorder than a real glass has, and the composition may really crystallise or unmix. VASP then calculated the cells in r²SCAN+rVV10 at one k-point, without spin. A learned potential proposes how the ions follow a strain or a field, and directions in which it slides are pinned. That can leave one cell's modulus a fifth too high. The moduli are Voigt's averages, an upper bound. Neighbours are counted within 1.32 times the cation's usual distance to its three nearest anions, and their means are over the cations. The mean bond length averages each kind of bond's median. The formation energy is from the elements' crystals and molecules, with no correction. The electrons' responses are plain r²SCAN's. The spectrum is of independent electrons on a finer mesh, with the empty bands raised by HSE06's shift. Tauc's line is fitted where α is 30,000 to 200,000 per cm, and no gap is given where it ends well below the cells' lowest transitions. The index is at 633 nm, from ε∞ in a finite field, with that spectrum's dispersion.", "check_against_measurements": {"summary": "Against measurements on dense films and bulk glasses of oxides and oxynitrides, this method's mean error, and its root-mean-square error in a change, were: density 1% low and 5% (45 cases); Young's modulus 18% low and 21% (29 cases); index 1% high and 3% (34 cases); dielectric constant κ 3% low and 37% (76 cases); Tauc gap 13% low and 23% (31 cases, and 1 with no value). Over amorphous materials of all sorts, they were 1% high and 2% for 50 bond lengths, and 1% high and 13% for 53 coordination numbers. No formation energy or thermal conductivity was compared.", "properties": {"density": {"bar": "met", "least_change_taken_as_resolved": "12%"}, "Young's modulus": {"bar": "missed, with an error in a change of 21% (23% among films), against a bar of 11% and 64% for predicting no change", "least_change_taken_as_resolved": "26%"}, "refractive index": {"bar": "missed, with an error in a change of 4.1% among films, against a bar of 3.5% and 19% for predicting no change", "least_change_taken_as_resolved": "7%"}, "dielectric constant κ": {"bar": "missed, with an error in a change of 37% (45% among films), against a bar of 15% and 90% for predicting no change", "least_change_taken_as_resolved": "57%"}, "Tauc gap": {"bar": "missed, with an error in a change of 23%, against a bar of 9% and 39% for predicting no change", "least_change_taken_as_resolved": "26%"}, "mean bond length": {"bar": "missed, with an error in a change of 2.7% among films, against a bar of 2% and 22% for predicting no change", "least_change_taken_as_resolved": "4%"}, "mean coordination number": {"bar": "missed, with an error in a change of 13% (15% among films), against a bar of 10% and 69% for predicting no change", "least_change_taken_as_resolved": "17%"}}}, "atoms_in_the_cell": {"Ba": 9, "O": 63, "Si": 21, "Zr": 6}, "density_g_per_cm3": 3.738, "youngs_modulus_gpa": 65.278, "mean_coordination": 5.222, "mean_bond_length_angstrom": 2.162, "formation_energy_ev_per_atom": -3.196, "static_dielectric_constant": 9.301, "refractive_index": 1.68, "tauc_gap_ev": 5.686, "bulk_modulus_gpa": 47.086, "shear_modulus_gpa": 25.722, "electronic_dielectric_constant": 2.771, "hse06_gap_between_levels_at_gamma_ev": 5.594, "failures": [], "structure_from_the_learned_potential": {"cubic_cell_side_angstrom": 11.483, "positions_angstrom": {"Ba": [[0.016, 4.672, 3.755], [2.499, 10.037, 7.518], [9.808, 0.826, 1.91], [0.815, 9.224, 3.277], [6.641, 6.175, 9.532], [4.238, 7.257, 3.914], [4.253, 8.945, 0.215], [3.897, 4.197, 0.246], [5.311, 1.557, 8.254]], "O": [[6.911, 5.577, 3.033], [1.44, 5.441, 0.605], [3.784, 6.261, 10.156], [10.522, 5.593, 8.941], [8.303, 2.295, 6.736], [3.535, 1.688, 10.073], [9.117, 11.344, 6.226], [4.486, 5.518, 7.818], [6.99, 0.836, 10.442], [6.231, 3.88, 6.917], [10.213, 9.871, 1.977], [7.182, 9.7, 4.824], [3.717, 3.323, 6.676], [0.853, 0.796, 10.264], [11.325, 0.217, 4.699], [10.446, 3.074, 8.97], [4.714, 10.783, 4.586], [4.858, 5.302, 5.138], [6.117, 3.359, 10.252], [5.895, 1.99, 1.019], [2.29, 0.287, 4.255], [8.301, 2.73, 0.254], [1.525, 2.135, 8.293], [8.357, 10.177, 11.324], [0.529, 1.906, 2.819], [0.108, 7.387, 6.951], [8.884, 1.596, 4.183], [8.87, 3.979, 2.465], [4.811, 10.468, 8.222], [6.728, 0.661, 5.596], [8.6, 4.666, 7.604], [1.523, 3.248, 10.754], [0.762, 7.018, 10.005], [7.661, 5.283, 0.543], [7.884, 7.691, 1.657], [1.239, 2.504, 5.277], [8.978, 7.453, 6.134], [11.004, 7.038, 4.395], [5.889, 8.612, 9.933], [4.292, 1.351, 2.953], [10.286, 4.451, 0.213], [7.356, 10.498, 8.703], [3.389, 10.23, 2.399], [8.08, 4.295, 4.991], [1.88, 6.687, 2.813], [2.576, 7.262, 7.826], [1.733, 8.163, 0.68], [9.406, 0.385, 9.601], [11.087, 9.069, 10.656], [11.092, 4.156, 6.692], [6.458, 2.965, 3.315], [6.498, 8.482, 7.42], [5.419, 6.643, 1.194], [9.62, 9.184, 8.027], [1.978, 4.865, 8.68], [1.855, 5.527, 5.91], [0.039, 11.348, 7.292], [2.204, 8.231, 5.487], [10.999, 7.145, 1.424], [8.927, 7.436, 10.367], [2.229, 9.356, 9.919], [10.616, 9.391, 5.522], [6.616, 0.251, 3.013]], "Si": [[6.947, 6.4, 1.599], [10.516, 7.71, 5.711], [7.553, 4.163, 3.469], [3.173, 6.009, 8.714], [8.842, 4.186, 0.806], [1.994, 1.943, 9.904], [0.997, 1.322, 4.205], [6.329, 10.991, 4.482], [1.692, 7.047, 6.44], [10.701, 10.948, 5.976], [4.759, 4.561, 6.506], [8.071, 11.104, 10.072], [5.849, 1.641, 2.595], [8.299, 1.163, 5.555], [10.169, 4.343, 7.981], [6.822, 2.281, 11.173], [1.101, 6.801, 1.422], [1.142, 8.49, 10.658], [7.782, 3.82, 6.501], [3.652, 11.38, 3.449], [6.002, 9.489, 8.628]], "Zr": [[10.343, 7.738, 9.148], [11.026, 1.122, 8.85], [9.481, 8.58, 0.746], [0.403, 4.89, 10.454], [1.691, 3.665, 6.866], [8.167, 9.204, 6.655]]}}, "structure_relaxed_by_dft": {"cubic_cell_side_angstrom": 11.452, "positions_angstrom": {"Ba": [[11.45, 4.635, 3.743], [2.479, 10.018, 7.491], [9.765, 0.823, 1.909], [0.821, 9.196, 3.26], [6.611, 6.153, 9.508], [4.218, 7.258, 3.882], [4.25, 8.925, 0.233], [3.878, 4.172, 0.259], [5.302, 1.562, 8.204]], "O": [[6.91, 5.581, 3.048], [1.445, 5.421, 0.604], [3.781, 6.249, 10.137], [10.517, 5.594, 8.911], [8.293, 2.297, 6.75], [3.549, 1.678, 10.066], [9.092, 11.319, 6.219], [4.463, 5.495, 7.788], [6.958, 0.835, 10.395], [6.205, 3.869, 6.882], [10.189, 9.851, 1.974], [7.209, 9.696, 4.802], [3.694, 3.305, 6.642], [0.861, 0.756, 10.235], [11.284, 0.194, 4.661], [10.442, 3.085, 8.971], [4.719, 10.754, 4.589], [4.829, 5.286, 5.094], [6.094, 3.365, 10.208], [5.876, 1.99, 1.01], [2.286, 0.273, 4.267], [8.278, 2.725, 0.244], [1.535, 2.117, 8.281], [8.33, 10.153, 11.283], [0.541, 1.891, 2.792], [0.103, 7.376, 6.931], [8.882, 1.625, 4.189], [8.85, 3.964, 2.463], [4.79, 10.454, 8.165], [6.714, 0.684, 5.583], [8.561, 4.667, 7.621], [1.517, 3.213, 10.746], [0.781, 7.001, 9.98], [7.632, 5.277, 0.552], [7.856, 7.686, 1.666], [1.213, 2.474, 5.274], [8.941, 7.41, 6.143], [10.957, 7.003, 4.372], [5.863, 8.593, 9.896], [4.276, 1.34, 2.95], [10.26, 4.454, 0.211], [7.333, 10.462, 8.656], [3.382, 10.173, 2.42], [8.078, 4.296, 4.995], [1.866, 6.656, 2.821], [2.567, 7.249, 7.807], [1.737, 8.142, 0.693], [9.378, 0.395, 9.55], [11.072, 9.058, 10.619], [11.038, 4.143, 6.663], [6.439, 2.964, 3.322], [6.46, 8.447, 7.378], [5.389, 6.624, 1.209], [9.6, 9.18, 8.007], [1.973, 4.84, 8.667], [1.842, 5.508, 5.902], [0.053, 11.311, 7.256], [2.191, 8.218, 5.463], [10.964, 7.124, 1.41], [8.907, 7.413, 10.335], [2.254, 9.338, 9.9], [10.561, 9.352, 5.498], [6.609, 0.255, 2.994]], "Si": [[6.922, 6.389, 1.609], [10.471, 7.674, 5.69], [7.541, 4.159, 3.476], [3.163, 5.994, 8.696], [8.817, 4.178, 0.806], [2.003, 1.914, 9.893], [0.991, 1.302, 4.187], [6.331, 10.976, 4.471], [1.685, 7.033, 6.42], [10.667, 10.906, 5.949], [4.735, 4.549, 6.467], [8.045, 11.078, 10.026], [5.83, 1.645, 2.587], [8.289, 1.178, 5.556], [10.138, 4.341, 7.968], [6.798, 2.281, 11.128], [1.098, 6.776, 1.424], [1.161, 8.474, 10.634], [7.762, 3.821, 6.502], [3.646, 11.338, 3.458], [5.967, 9.463, 8.585]], "Zr": [[10.331, 7.726, 9.119], [11.01, 1.117, 8.819], [9.45, 8.561, 0.741], [0.415, 4.866, 10.42], [1.678, 3.646, 6.849], [8.14, 9.178, 6.638]]}}, "run_times": ["melt and quench on the learned potential PET-MAD-S 1.6 (with VASP's single points, to correct its pressure), 6 runs (98 to 101 atoms): 8,171 to 10,691 s each on 4 vCPUs (AMD EPYC).", "r²SCAN+rVV10 relaxation in VASP, 6 runs (98 to 101 atoms): 272 to 2,135 s each on 16 vCPUs (AMD EPYC).", "r²SCAN response to a field in VASP, 4 runs (98 to 101 atoms): 1,165 to 2,650 s each on 16 vCPUs (AMD EPYC).", "r²SCAN+rVV10 force constants in VASP, 4 runs (98 to 101 atoms): 494 to 803 s each on 16 vCPUs (AMD EPYC).", "r²SCAN+rVV10 elastic constants in VASP, 6 runs (98 to 101 atoms): 1,061 to 1,335 s each on 16 vCPUs (AMD EPYC).", "HSE06 levels in VASP, 4 runs (98 to 101 atoms): 271 to 303 s each on 16 vCPUs (AMD EPYC).", "r²SCAN optical spectrum in VASP, 4 runs (98 to 101 atoms): 523 to 1,215 s each on 16 vCPUs (AMD EPYC, Intel Xeon)."]}